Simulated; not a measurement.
{"formula": "Sr3Hf2O7", "space_group": "Ccce", "property": "Seebeck coefficient against doping and temperature", "of": {"carriers": "holes"}, "method": {"name": "Boltzmann equation at a constant relaxation time, on r²SCAN's bands with spin–orbit coupling", "program": "The DFT code and BoltzTraP2 26.3.1", "known_error": "In our only tests with gaps over 1 eV in r²SCAN, on three oxides and TiCoSb, whose gaps reach 2.2 eV, it fell short of all 14 measured coefficients, typically by a third. Our checks add no k-points between the lines that a note describes, so a value can occasionally be off by several times what they show, above all where many bands cross near an edge, as in a supercell."}, "notes": ["Each mass is that of one parabolic band with as many holes and the same conductivity or Seebeck coefficient.", "The values without an axis are for grains of all orientations side by side.", "While one sign of carrier conducts, the coefficient depends on how the relaxation time changes with energy, and not on its length. The second set of values has scattering in proportion to the density of states, which in doped crystals missed measurements by more, nearly always falling short, and sometimes had the wrong sign.", "Doping only moves the Fermi level in the static crystal's bands, which is crude at 10²¹ per cm³. Phonon drag and polarons are left out, and whether the crystal can be so doped or so heated isn't calculated.", "The remaining notes are on the crystal's structure and ground state.", "The gap in r²SCAN is typically 20 to 30% too narrow, by our tests."], "caution": "Some of these results are doubtful; see the notes after them.", "structure": {"origin_choice": 2, "cell": {"a": 5.729, "b": 21.286, "c": 5.728}, "sites": [["Sr", "4a", 0, 0.25, 0.25], ["Sr", "8f", 0, 0.0615, 0.25], ["Hf", "8f", 0, 0.6516, 0.25], ["O", "4b", 0, 0.25, 0.75], ["O", "8f", 0, 0.5537, 0.25], ["O", "16i", 0.1992, 0.1532, 0.0507]], "relaxed_in": "r²SCAN", "starting_structure": "a calculated one from the Materials Project"}, "values": {"net_doping_per_cm3": [1e+18, 1e+19, 1e+20, 1e+21], "seebeck_coefficient_microvolt_per_K": {"300 K": [632, 435, 250, 117], "600 K": [779, 581, 385, 205], "900 K": [845, 647, 449, 258]}, "seebeck_coefficient_with_scattering_by_density_of_states_microvolt_per_K": {"300 K": [532, 335, 148, 8], "600 K": [670, 471, 275, 97], "900 K": [747, 548, 351, 163]}, "seebeck_coefficient_by_axis_microvolt_per_K": {"a": {"300 K": [684, 488, 304, 166], "600 K": [822, 623, 426, 238], "900 K": [872, 674, 476, 281]}, "b": {"300 K": [608, 410, 223, null], "600 K": [742, 544, 348, 168], "900 K": [810, 612, 415, 224]}, "c": {"300 K": [680, 483, 296, 149], "600 K": [816, 618, 421, 235], "900 K": [873, 674, 476, 282]}}, "conductivity_over_relaxation_time_1e18_per_ohm_m_s": {"300 K": [0.013, 0.13, 1.2, 7.4], "600 K": [0.006, 0.06, 0.59, 5.0], "900 K": [0.0041, 0.041, 0.4, 3.7]}, "conductivity_over_relaxation_time_by_axis_1e18_per_ohm_m_s": {"a": {"300 K": [0.0058, 0.058, 0.57, 5.1], "600 K": [0.0042, 0.042, 0.42, 3.9], "900 K": [0.0033, 0.033, 0.33, 3.2]}, "b": {"300 K": [0.026, 0.26, 2.3, 12], "600 K": [0.0094, 0.093, 0.9, 6.9], "900 K": [0.0054, 0.054, 0.53, 4.6]}, "c": {"300 K": [0.0067, 0.066, 0.65, 5.5], "600 K": [0.0045, 0.045, 0.44, 4.1], "900 K": [0.0035, 0.035, 0.35, 3.4]}}, "fermi_level_below_the_valence_band_top_eV": {"300 K": [-0.12, -0.06, 0.0, 0.08], "600 K": [-0.34, -0.22, -0.1, 0.03], "900 K": [-0.58, -0.4, -0.23, -0.04]}, "conductivity_mass_in_electron_masses": {"300 K": [2.2, 2.2, 2.4, 3.8], "600 K": [4.7, 4.7, 4.8, 5.7], "900 K": [6.9, 6.9, 7.0, 7.6]}, "seebeck_mass_in_electron_masses": {"300 K": [2.9, 2.9, 3.1, 4.4], "600 K": [4.6, 4.6, 4.6, 5.0], "900 K": [5.1, 5.1, 5.1, 5.2]}, "highest_power_factor_over_relaxation_time_1e10_W_per_m_K2_s": {"300 K": 10, "600 K": 21, "900 K": 25}, "doping_at_that_power_factor_per_cm3": {"300 K": 9e+20, "600 K": 1e+21, "900 K": 1e+21}, "seebeck_coefficient_at_that_power_factor_microvolt_per_K": {"300 K": 123, "600 K": 205, "900 K": 258}, "gap_of_these_bands_eV": 4.75}, "ground_state": {"method": "r²SCAN", "program": "dft", "energy_above_hull_meV_per_atom": 11, "magnetic_order": "none"}, "notes_on_the_results": {"notes": ["The bands have a gap of 4.75 eV, against a gap of 4.81 eV without spin–orbit coupling.", "Within 0.3 eV of their top, the valence bands have maxima at Γ (one valley), at the zone-boundary point k = (0, 1, 0) (one valley, 0.04 eV lower), at Γ (one valley, 0.08 eV lower), at Γ (one valley, 0.12 eV lower) and further off at other points. Here k is in the reciprocal axes of the conventional cell. Valleys with a barrier of under 15 meV between them count as one. Where two bands cross, the interpolation can make the crossing look like a valley.", "The sums count the calculated bands' states within 1.2 eV of the band edges, with BoltzTraP2's limit on the Fermi function's argument (fd._FD_XMAX) set to 60. For the second set, our script finds the mean squared velocity at each energy in bins of 0.005 meV, on up to eight randomly shifted k-meshes.", "BoltzTraP2 interpolated the bands from 502 k-points that symmetry leaves distinct, and misses further points near the edges by about 1 meV. The crystal's lattice planes lie up to 10.6 Å apart, so each k-point near a band edge was put on a line of 16 across the zone, at right angles to those planes. As a check, the sums were repeated with lines of half as many, and with a Fourier series that is smoother from one line to the next, each time with other random shifts. That changes the given tables of Seebeck coefficients and conductivities by 5% or less, with a coefficient's size taken as at least 86 μV/K and at most 500. Any that it changes by over 5%, or doesn't give, is null, as is an axis's coefficient wherever its conductivity is. So is any mass or power factor that rests on one, or itself changes by over 10%, or whose best doping isn't settled.", "The highest power factor is sought among the dopings of 10¹⁷ to 10²¹ per cm³ that give the coefficient the carriers' own sign, and leave the Fermi level within 0.5 eV of the gap. At 600 and 900 K it is still rising at one of those limits."]}, "run_times": {"this_property": ["r²SCAN+SOC single point with band energies, 3 runs (24 atoms, 32 k-points): from 68 s (bands at 28 k-points) to 1.8 min (bands at 64 k-points) on 16 vCPUs (Intel Xeon), summing to 4.1 min.", "r²SCAN+SOC single point with band energies, 3 runs (24 atoms, 32 k-points, bands at 135 k-points): 3.0 to 8.9 min each on 16 vCPUs (Intel Xeon), summing to 17 min.", "BoltzTraP2, band interpolation and Boltzmann transport, 3 runs (24 atoms, 28 bands): from 38 s (270 irreducible k-points) to 49 s (502 irreducible k-points) on 4 vCPUs (AMD EPYC), summing to 2.2 min.", "BoltzTraP2, band interpolation and search for valleys (24 atoms, 28 bands, 103 irreducible k-points): 3 s on 4 vCPUs (AMD EPYC).", "Together these used 5.7 vCPU-hours."]}}